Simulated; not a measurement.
{"formula": "ZrNb7", "space_group": "R-3m", "property": "optical response and colour of a metal", "method": {"name": "r²SCAN", "program": "dft", "known_error": "In our tests on 21 metals, its reflectance near 633 nm missed the measured one by 4 percentage points in the median, but by 19 to 28 in copper, TiN and AuAl₂, and in an earlier test by 38 in VN."}, "notes": ["The spectrum is that of independent particles, without local fields or spin–orbit coupling. The free electrons' damping isn't calculated, but taken as 0.1 eV. The transitions between bands are smeared by 0.1 eV, and their lifetimes, which would smooth peaks and dips, are left out.", "A reflectance is a flat surface's at normal incidence, and the colour is that of its mirror reflection in daylight. They and ε are means over polarisations. The film is free-standing and has that mean ε, and the sunlight is AM1.5G. The sphere is far smaller than the wavelength, and a value for a range is a mean over photon energy. The dip is the lowest clear local minimum from 390 to 750 nm, and its place is only rough.", "The lowest plasmon is taken as the first energy at which ε₁ rises through zero with an ε₂ under 2, or under 5 if that zero is sharp. The strongest peak of energy loss can lie far higher. Over 8 eV ε₁ often grazes zero, so the plasmon can be many eV wide, and another zero could have counted. Its energy hasn't been tested against measurement."], "values": {"unscreened_plasma_energy_of_free_electrons_eV": 7.03, "least_unscreened_plasma_energy_over_polarisations_eV": 6.96, "polarisation_of_plasmon_and_onset": "none, as they are those of the mean ε", "lowest_plasmon_eV": 10.4, "interband_onset_eV": null, "reflectance_percent": {"450 nm": 56, "550 nm": 51, "633 nm": 55, "650 nm": 57}, "permittivity_at_633_nm": {"ε1": -4.2, "ε2": 14}, "dip_in_reflectance": {"wavelength_nm": 560, "reflectance_percent": 51}, "interband_ε2": {"0.5 eV": 69, "0.75 eV": 21, "1 eV": 17, "1.25 eV": 17, "1.5 eV": 16, "2 eV": 14, "3 eV": 18, "5 eV": 18}, "plasmonic_quality_−ε1/ε2_at_633_nm": 0.29, "colour_CIELAB": {"L*": 77, "a*": 3, "b*": -3, "C*": 4}, "sunlight_absorbed_by_an_opaque_piece_percent": 30, "daylight_through_a_10_nm_film_percent": 26, "width_of_hyperbolic_range_eV": 0.0, "absorption_of_a_small_sphere_in_water_um2_per_um3": {"400 to 700 nm": 14, "700 to 1350 nm": 3.9}, "mean_interband_ε2_from_800_to_2500_nm": 22}, "structure": {"cell": {"a": 9.436, "c": 11.557}, "sites": [["Zr", "6c", 0, 0, 0.1285], ["Nb", "6c", 0, 0, 0.3788], ["Nb", "18h", 0.1642, 0.8358, 0.4571], ["Nb", "18h", 0.1637, 0.8363, 0.7072]], "relaxed_in": "r²SCAN", "starting_structure": "a calculated one from the Alexandria database"}, "ground_state": {"method": "r²SCAN", "program": "dft", "energy_above_hull_meV_per_atom": 46, "magnetic_order": "none"}, "notes_on_the_results": {"notes": ["The free electrons' plasma energy is 7.03 eV (7.1 across c and 7.0 along c). The mean ε₁ first rises through zero at 2.17 eV, but with an ε₂ of 16 that is too damped to count as a plasmon. The lowest zero that is sharp, or has little loss, is the plasmon at 10.40 eV.", "Up to 8 eV, the mean ε₂ of the transitions between bands has local peaks of 21 at 2.6 eV and 24 at 4.6 eV. It is already over 1 at 0.3 eV, the lowest energy that is looked at, so no onset is given. A clear window, in which it stays under 1 just above the plasmon, is looked for only where the plasmon lies under 5 eV.", "Between 0.5 and 5 eV, a small sphere of it in water absorbs with its most prominent peak at 4.00 eV, where its cross-section for each volume is 27 μm² per μm³ and ε is 0.48 + 14i for the polarisation that absorbs most. The sphere's plasmon needs ε₁ near −3.5 and a small ε₂.", "From 3.82 eV to 3.93 eV, ε₁ is negative for one polarisation and positive for another, and that is the widest of several such stretches. But to count as hyperbolic it has to be larger in size than ε₂ in both, and no such range is 0.05 eV wide. Within that stretch it comes nearest at 3.88 eV, where ε is 0.35 + 15i across c and −0.11 + 15i along c."]}, "run_times": {"this_property": ["r²SCAN single point with independent-particle optics (16 atoms, 256 k-points, 279 bands, k·p interpolation between the k-points): 4.8 min on 4 vCPUs (AMD EPYC)."]}}